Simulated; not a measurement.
{"formula": "K5HCl4", "space_group": "R-3m", "property": "orbital make-up of the electronic states", "method": {"name": "r²SCAN+rVV10, with Löwdin's projections of the states", "program": "our DFT code", "known_error": "In our tests on 61 crystals, our DFT code and VASP agreed within 0.05 eV on a centre and 1 point on a share nine times in ten, but another choice of orbitals often changes a share by 10 to 60% of itself, and typically moves a centre by 0.1 eV, or by 0.3 for an early metal's d and 0.7 for a metal's p."}, "notes": ["Our DFT code projects the states on free atoms' orbitals, made orthogonal by Löwdin's method, and our own script averages over energy, so counts and shares are approximate.", "A shell's centre is the mean energy of the middle 80% of its filled states, over all its element's atoms, and its marks are the means around their 10% and 90% points. Its count includes its share of the bonds, so a formally empty shell has one too.", "Energies are from the valence-band top, and states are counted down to −12 eV, or −17 for K 3p and Cl 3p. A shell may have gaps between its marks, so its centre is a mean and needn't be a level. Weight in a distant band can pull a mark far out, and the centre too.", "The shares of the highest filled and the lowest empty state are means over any states that are degenerate with them. Those within 0.3 eV can differ, since a flatter band nearby can outweigh that state.", "The remaining notes are on the crystal's structure and ground state.", "The gap in r²SCAN+rVV10 is typically 20 to 30% too narrow, by our tests."], "caution": "Some of these results are doubtful; see the notes after them.", "structure": {"cell": {"a": 4.334, "c": 53.247}, "sites": [["K", "3a", 0, 0, 0], ["K", "6c", 0, 0, 0.1955], ["K", "6c", 0, 0, 0.4023], ["H", "3b", 0, 0, 0.5], ["Cl", "6c", 0, 0, 0.1034], ["Cl", "6c", 0, 0, 0.2989]], "relaxed_in": "r²SCAN+rVV10", "starting_structure": "a calculated one from the Alexandria database"}, "values": {"filled_shells": {"K 3p": {"electrons_per_atom": 6.0, "centre_eV": -12.73, "lower_mark_eV": -12.9, "upper_mark_eV": -12.6}, "H 1s": {"electrons_per_atom": 1.6, "centre_eV": -0.17, "lower_mark_eV": -0.4, "upper_mark_eV": 0.0}, "Cl 3p": {"electrons_per_atom": 5.8, "centre_eV": -2.36, "lower_mark_eV": -2.8, "upper_mark_eV": -2.1}}, "shares_within_0.3_eV_of_the_valence_band_top_percent": {"H 1s": 84, "Cl 3p": 2, "the rest": 14}, "shares_within_0.3_eV_of_the_conduction_band_bottom_percent": {"Cl 3p": 2, "the rest": 98}, "shares_of_the_highest_filled_state_percent": {"H 1s": 95, "the rest": 5}, "shares_of_the_lowest_empty_state_percent": {"the rest": 100}}, "ground_state": {"method": "r²SCAN+rVV10", "program": "our DFT code", "energy_above_hull_meV_per_atom": 8, "magnetic_order": "none"}, "notes_on_the_results": {"notes": ["The highest energy at which K 3p holds most of the states is −12.40 eV, and the next band begins 9.40 eV above that.", "The rest of the states lies in shells that aren't named, such as most elements' outer s, or in no orbital, as between the atoms. At the conduction-band bottom it is so large that the named shells are a poor description. Most metals' empty p shells aren't projected on, so their neighbours' counts and shares take in part of that weight."]}, "run_times": {"this_property": ["Our DFT code, r²SCAN+rVV10 single point with density of states (10 atoms, 7×7×7 k-mesh, 15×15×15 k-mesh for the density of states): 18 s on 16 vCPUs (AMD EPYC)."]}}